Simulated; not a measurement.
{"material": "amorphous In₆₀Zn₃₃Al₇ oxide", "family": "amorphous oxide semiconductors", "design": {"base": "In", "second": "Al", "second_percent": 7, "third": "Zn", "third_percent": 33, "fourth": null, "fourth_percent": 0}, "nominal_atomic_percent": {"Al": 3.0, "In": 25.7, "O": 57.17, "Zn": 14.13}, "method": "One cell of this glass, which learned potentials quenched from the melt and DFT then relaxed. One cell's values scatter about the glass's. Springs kept the hot anions from pairing. So fast a quench leaves more disorder than a real glass has, and the composition may really crystallise or unmix. VASP then calculated the cells in r²SCAN+rVV10 at one k-point, without spin. A cell counts as relaxed if no force is over 0.15 eV/Å. A learned potential proposes how the ions follow a strain or a field, and directions in which it slides are pinned. That can leave one cell's modulus a fifth too high. The moduli are Voigt's averages, an upper bound. Neighbours are counted within 1.32 times the cation's usual distance to its three nearest anions, and their means are over the cations. The mean bond length averages each kind of bond's median. The formation energy is from the elements' crystals and molecules, whose runs had their own cutoff and k-meshes, with no correction. The electrons' responses are plain r²SCAN's. ε∞ is from our DFT code, by perturbation theory on a 3×3×3 mesh, with the cells as VASP had relaxed them. The ions' part of κ is VASP's, with Born charges from a finite field at one k-point. The spectrum is VASP's, of independent electrons on a 3×3×3 mesh, with the empty bands raised by HSE06's shift. Tauc's line is fitted where α is 30,000 to 200,000 per cm, and no gap is given where it ends well below the cells' lowest transitions. The index is at 633 nm, from our DFT code's ε∞, with that spectrum's dispersion.", "check_against_measurements": {"summary": "Against measurements on dense films and bulk glasses of oxides and oxynitrides, this method's mean error, and its root-mean-square error in a change, were: density 1% low and 5% (45 cases); Young's modulus 18% low and 21% (29 cases); index 1% high and 3% (34 cases); dielectric constant κ 3% low and 37% (76 cases); Tauc gap 13% low and 23% (31 cases, and 1 with no value). Over amorphous materials of all sorts, they were 1% high and 2% for 50 bond lengths, and 1% high and 13% for 53 coordination numbers. No formation energy or thermal conductivity was compared. Those cases had ε∞ from VASP's finite field at one k-point, so the index and κ with our DFT code's ε∞ haven't been compared with measurements.", "properties": {"density": {"bar": "met", "least_change_taken_as_resolved": "12%"}, "Young's modulus": {"bar": "missed, with an error in a change of 21% (23% among films), against a bar of 11% and 64% for predicting no change", "least_change_taken_as_resolved": "26%"}, "refractive index": {"bar": "missed, with an error in a change of 4.1% among films, against a bar of 3.5% and 19% for predicting no change", "least_change_taken_as_resolved": "7%"}, "dielectric constant κ": {"bar": "missed, with an error in a change of 37% (45% among films), against a bar of 15% and 90% for predicting no change", "least_change_taken_as_resolved": "57%"}, "mean bond length": {"bar": "missed, with an error in a change of 2.7% among films, against a bar of 2% and 22% for predicting no change", "least_change_taken_as_resolved": "4%"}, "mean coordination number": {"bar": "missed, with an error in a change of 13% (15% among films), against a bar of 10% and 69% for predicting no change", "least_change_taken_as_resolved": "17%"}}}, "atoms_in_the_cell": {"Al": 3, "In": 25, "O": 56, "Zn": 14}, "density_g_per_cm3": 6.163, "youngs_modulus_gpa": 100.288, "mean_coordination": 5.0, "mean_bond_length_angstrom": 2.086, "formation_energy_ev_per_atom": -1.81, "static_dielectric_constant": 14.195, "refractive_index": 2.119, "bulk_modulus_gpa": 95.485, "shear_modulus_gpa": 37.846, "electronic_dielectric_constant": 4.228, "hse06_gap_between_levels_at_gamma_ev": 2.179, "failures": [], "structure_from_the_learned_potential": {"cubic_cell_side_angstrom": 10.873, "positions_angstrom": {"Al": [[4.351, 2.721, 8.498], [0.859, 5.845, 9.488], [0.282, 7.351, 1.878]], "In": [[8.153, 7.475, 2.396], [9.018, 4.906, 3.991], [0.898, 6.425, 5.093], [4.17, 5.375, 9.851], [1.269, 10.19, 5.308], [5.976, 4.984, 2.982], [3.34, 8.486, 7.33], [9.526, 0.166, 6.94], [6.749, 2.563, 5.85], [10.816, 10.439, 1.929], [2.378, 8.023, 10.579], [2.82, 5.231, 2.248], [9.226, 5.472, 7.239], [0.943, 2.241, 3.045], [6.784, 7.63, 5.603], [1.563, 3.159, 6.182], [5.865, 10.284, 3.484], [2.988, 10.33, 1.917], [4.985, 2.287, 0.56], [8.395, 2.038, 1.82], [7.365, 2.514, 9.346], [1.719, 2.579, 10.705], [4.322, 2.27, 3.772], [4.205, 5.202, 5.912], [5.538, 7.814, 0.539]], "O": [[5.934, 2.029, 7.746], [7.558, 0.34, 2.743], [8.138, 4.138, 5.903], [10.755, 3.691, 4.301], [2.94, 10.486, 6.61], [3.972, 9.319, 0.222], [4.578, 0.9, 2.183], [0.789, 1.349, 9.285], [0.478, 4.188, 9.897], [10.632, 3.789, 7.1], [9.005, 3.485, 0.416], [3.41, 3.475, 9.98], [4.454, 3.712, 2.099], [5.165, 9.545, 7.851], [6.66, 8.851, 1.964], [4.701, 7.273, 6.091], [4.063, 9.289, 3.402], [1.618, 1.061, 1.216], [8.106, 4.58, 8.882], [2.466, 2.782, 4.318], [4.328, 1.241, 9.687], [9.008, 1.579, 8.551], [4.149, 5.945, 3.747], [1.858, 9.038, 8.757], [10.003, 1.257, 2.991], [9.771, 5.986, 2.198], [2.494, 6.404, 9.091], [9.637, 9.714, 8.493], [9.904, 8.561, 2.375], [8.42, 1.312, 5.593], [5.955, 3.883, 10.323], [2.179, 5.165, 6.086], [6.829, 6.14, 1.26], [5.426, 0.987, 5.031], [6.921, 1.435, 0.259], [10.655, 6.57, 8.324], [7.178, 9.447, 4.9], [9.788, 6.356, 5.378], [1.518, 10.851, 3.426], [3.722, 6.492, 0.772], [6.655, 9.366, 10.191], [1.346, 3.85, 1.613], [7.607, 3.632, 3.016], [7.506, 6.998, 7.415], [7.278, 6.384, 4.004], [1.37, 8.896, 1.343], [0.625, 6.633, 0.227], [4.821, 4.518, 7.852], [5.364, 3.811, 4.862], [5.595, 6.87, 9.472], [1.452, 6.658, 3.071], [0.548, 1.156, 6.372], [2.028, 8.132, 5.583], [3.084, 2.318, 7.355], [9.357, 0.109, 0.568], [10.086, 9.785, 5.339]], "Zn": [[10.495, 4.646, 0.914], [10.387, 2.925, 8.782], [7.623, 4.832, 0.083], [8.746, 10.68, 4.207], [7.505, 10.361, 0.763], [0.064, 8.419, 8.347], [4.822, 0.263, 6.718], [9.713, 2.751, 5.653], [6.492, 5.483, 8.306], [1.976, 0.725, 7.908], [6.696, 8.378, 8.567], [5.02, 10.369, 9.71], [10.07, 0.261, 9.748], [3.568, 7.732, 4.272]]}}, "structure_relaxed_by_dft": {"cubic_cell_side_angstrom": 10.867, "positions_angstrom": {"Al": [[4.34, 2.72, 8.486], [0.859, 5.839, 9.48], [0.282, 7.347, 1.875]], "In": [[8.146, 7.472, 2.4], [9.01, 4.899, 3.989], [0.888, 6.422, 5.096], [4.164, 5.37, 9.849], [1.275, 10.188, 5.312], [5.97, 4.985, 2.976], [3.347, 8.477, 7.328], [9.512, 0.155, 6.933], [6.745, 2.559, 5.839], [10.811, 10.436, 1.939], [2.378, 8.03, 10.573], [2.818, 5.23, 2.254], [9.217, 5.467, 7.237], [0.941, 2.25, 3.05], [6.78, 7.625, 5.6], [1.558, 3.162, 6.179], [5.86, 10.28, 3.487], [2.987, 10.326, 1.917], [4.989, 2.284, 0.56], [8.392, 2.034, 1.811], [7.352, 2.506, 9.325], [1.719, 2.573, 10.697], [4.319, 2.272, 3.769], [4.208, 5.199, 5.907], [5.535, 7.81, 0.535]], "O": [[5.918, 2.021, 7.731], [7.544, 0.353, 2.745], [8.132, 4.136, 5.9], [10.75, 3.694, 4.309], [2.949, 10.477, 6.611], [3.975, 9.322, 0.222], [4.572, 0.901, 2.179], [0.785, 1.34, 9.284], [0.488, 4.181, 9.895], [10.631, 3.798, 7.108], [9.012, 3.475, 0.412], [3.409, 3.47, 9.976], [4.455, 3.712, 2.092], [5.174, 9.532, 7.848], [6.645, 8.84, 1.976], [4.704, 7.264, 6.095], [4.056, 9.289, 3.406], [1.617, 1.058, 1.213], [8.104, 4.572, 8.883], [2.469, 2.8, 4.314], [4.327, 1.244, 9.677], [8.995, 1.565, 8.54], [4.148, 5.945, 3.743], [1.862, 9.047, 8.752], [9.996, 1.266, 2.989], [9.766, 5.986, 2.198], [2.495, 6.407, 9.079], [9.629, 9.697, 8.486], [9.896, 8.559, 2.366], [8.411, 1.308, 5.593], [5.947, 3.884, 10.315], [2.181, 5.164, 6.073], [6.832, 6.142, 1.251], [5.42, 0.988, 5.025], [6.919, 1.433, 0.248], [10.651, 6.562, 8.312], [7.171, 9.449, 4.909], [9.77, 6.358, 5.373], [1.527, 10.859, 3.432], [3.715, 6.495, 0.774], [6.665, 9.35, 10.189], [1.356, 3.848, 1.614], [7.601, 3.631, 3.002], [7.51, 6.984, 7.411], [7.269, 6.378, 4.001], [1.37, 8.891, 1.348], [0.626, 6.633, 0.223], [4.814, 4.511, 7.846], [5.367, 3.812, 4.854], [5.575, 6.872, 9.461], [1.447, 6.656, 3.074], [0.54, 1.16, 6.365], [2.022, 8.125, 5.594], [3.067, 2.319, 7.353], [9.354, 0.115, 0.576], [10.085, 9.774, 5.333]], "Zn": [[10.495, 4.639, 0.918], [10.369, 2.922, 8.785], [7.625, 4.823, 0.084], [8.745, 10.677, 4.196], [7.505, 10.351, 0.77], [0.076, 8.411, 8.317], [4.83, 0.27, 6.726], [9.711, 2.742, 5.668], [6.483, 5.478, 8.304], [1.976, 0.711, 7.913], [6.709, 8.364, 8.561], [5.028, 10.366, 9.699], [10.064, 0.256, 9.744], [3.552, 7.726, 4.266]]}}, "run_times": ["r²SCAN response to a field in our DFT code, 4 runs (98 to 103 atoms): 26 to 28 s each on one H100."]}